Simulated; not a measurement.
{"formula": "Cs3SbF6", "space_group": "R3", "property": "effective masses", "method": {"name": "r²SCAN without spin–orbit coupling or phonons, as the bare bands' conductivity masses, averaged over each edge's carriers at 300 K", "program": "The DFT code and BoltzTraP2 26.3.1", "known_error": "We have no test on bands as narrow as its holes', whose masses depend strongly on the functional, and whose real carriers often hop as small polarons, while in our tests the electrons' masses of 12 semiconductors were 8% off HSE06's."}, "notes": ["A carrier's mass is the harmonic mean over directions.", "The distance to the next band is the least at one k-point, among the states within 0.1 eV of the edge.", "A density-of-states mass gives the effective density of states at 300 K, and can lie under the conductivity mass where a band isn't parabolic.", "Spin–orbit coupling on its heavy atoms can change the masses markedly.", "Coordinates of k are in the reciprocal axes of the conventional cell.", "The remaining notes are on the crystal's structure and ground state.", "The gap of a halide in r²SCAN is typically 25 to 35% too narrow, by our tests."], "values": {"electron_mass_mₑ": 1.9, "electron_masses_by_direction_mₑ": {"in the ab plane": 2.4, "along c": 1.3}, "electron_density_of_states_mass_mₑ": 6.0, "effective_density_of_conduction_states_at_300_K_per_cm3": 3.7e+20, "conduction_bottom_at": "near k = (0, 0.26, 0.65)", "distance_to_the_next_conduction_band_eV": 0.39, "hole_mass_mₑ": 14, "hole_masses_by_direction_mₑ": {"in the ab plane": 21, "along c": 8.8}, "hole_density_of_states_mass_mₑ": 11, "effective_density_of_valence_states_at_300_K_per_cm3": 9e+20, "valence_top_at": "zone-boundary point k = (0, 0, 1.5)", "distance_to_the_next_valence_band_eV": 2.11}, "structure": {"cell": {"a": 7.11, "c": 16.109}, "sites": [["Cs", "3a", 0, 0, 0], ["Cs", "3a", 0, 0, 0.2495], ["Cs", "3a", 0, 0, 0.4985], ["Sb", "3a", 0, 0, 0.7503], ["F", "9b", -0.0107, 0.3952, 0.4597], ["F", "9b", 0.1452, 0.7166, 0.3342]], "relaxed_in": "r²SCAN", "starting_structure": "a calculated one from the Alexandria database"}, "ground_state": {"method": "r²SCAN", "program": "dft", "energy_above_hull_meV_per_atom": 49, "magnetic_order": "none"}, "run_times": {"this_property": ["r²SCAN single point with band energies, 2 runs (10 atoms, 50 k-points): 9 s (bands at 1 k-point) and 17 s (bands at 40 k-points) on 4 vCPUs (Intel Xeon).", "r²SCAN single point with band energies, 4 runs (10 atoms, 50 k-points): from 9 s to 33 s (both of those: bands at 320 k-points) on 16 vCPUs, summing to 74 s.", "BoltzTraP2, band interpolation and Boltzmann transport (10 atoms, 3 bands, 532 irreducible k-points): 4 s on 4 vCPUs (AMD EPYC).", "Together these used 22 vCPU-minutes."]}}